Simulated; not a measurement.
{"formula": "Ti4V2O9", "space_group": "Cc", "property": "a calculation that gave no result", "of": {"calculation": "the dielectric response"}, "method": {"name": "the dielectric response, for the crystal as relaxed in r²SCAN+U (U = 1.4 eV on Ti and 1 eV on V)", "program": "dft"}, "notes": ["Perturbation theory here doesn't take r²SCAN+U with spin. So this calculation moves atoms for the vibrations and the Born charges, and takes the electronic permittivity from HSE06, or failing that from PBEsol. It also repeats the whole in PBEsol, for comparison.", "The remaining notes are on the crystal's structure and ground state.", "In our tests on oxides, the gap in r²SCAN with a U missed measured ones by 0.5 eV on average, and was about as often too wide as too narrow.", "r²SCAN+U can choose the wrong magnetic order, or give one to a crystal that really has none.", "With a U, an order of the d orbitals can distort a crystal far more than it really does."], "structure": {"cell": {"a": 8.812, "b": 5.121, "c": 14.045, "beta": 90.64}, "sites": [["Ti", "4a", 0, 0.0002, 0], ["Ti", "4a", 0.0005, 0.0136, 0.295], ["Ti", "4a", 0.3325, 0.0097, 0.134], ["Ti", "4a", 0.3393, 0.0008, 0.8361], ["V", "4a", 0.1687, 0.4951, 0.4676], ["V", "4a", 0.171, 0.4874, 0.661], ["O", "4a", 0.0123, 0.3241, 0.5641], ["O", "4a", 0.1495, 0.1365, 0.398], ["O", "4a", 0.1665, 0.1844, 0.0653], ["O", "4a", 0.1782, 0.1336, 0.737], ["O", "4a", 0.334, 0.3411, 0.5632], ["O", "4a", 0.3437, 0.3186, 0.2356], ["O", "4a", 0.3567, 0.3516, 0.8992], ["O", "4a", 0.4841, 0.1583, 0.7313], ["O", "4a", 0.4973, 0.1987, 0.3964]], "relaxed_in": "r²SCAN+U (U = 1.4 eV on Ti and 1 eV on V)", "starting_structure": "a calculated one from the Alexandria database"}, "ground_state": {"method": "r²SCAN+U", "program": "dft", "energy_above_hull_meV_per_atom": 9, "magnetic_order": "antiferromagnetic"}, "notes_on_the_results": {"notes": ["It was stopped before it finished.", "The remaining notes are on the crystal's structure and ground state.", "The crystal's relaxation began in space group P-3c1 with 30 atoms in the primitive cell, and didn't keep that symmetry."]}, "run_times": {"this_calculation": ["r²SCAN+U finite-difference Γ-point phonons with their ground state, unfinished (60 atoms, 36 k-points, spin-polarised): 6.2 h on 16 vCPUs (AMD EPYC)."]}}